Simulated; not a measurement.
{"material": "amorphous Al₀.₉Hf₀.₁O₁.₅₅ on monolayer WS₂", "family": "amorphous insulators on monolayer channels", "design": {"channel": "WS2", "host": "Al", "guest": "Hf", "share": 0.1, "nitrogen": 0}, "what": "band alignment of amorphous Al₀.₉Hf₀.₁O₁.₅₅ and monolayer WS₂, as the mean of 12 stacks", "method": "A stack is periodic, with one perfect trigonal prismatic sheet of 12 formula units between the two faces of a film of the insulator. The film was melted and quenched alone by the learned potential PET-MAD, with every mass set to 25 u, and four hydrogens on each face, which extra anions balance (two H₂O in an oxide). Restraints kept it within 21 Å, the anions apart, and each hydrogen on an anion near its face. That potential, with D3's dispersion, laid the sheet on the film and set the stack's height. Then r²SCAN+rVV10 relaxed its atoms for up to about eight steps at Γ, and r²SCAN at one other k-point lined up the sheet and the film's middle by the potentials at their atoms. The insulator's edges are medians over 6 cells of the glass alone, which PET-MAD quenched and r²SCAN relaxed. They are from PBE0 with 1/ε∞ of exact exchange, in one snapshot of PET-MAD's zero-point and 300 K vibrations. The sheet is cut from the 2H crystal, as r²SCAN+rVV10 relaxes that. Its edges are the free sheet's in HSE06, each moved as spin–orbit coupling moves r²SCAN's. The code is our DFT code, but for the crystal, the spin–orbit shifts and the glass's ε∞, which are VASP's. VASP is version 6.6.1, in our patched build r9 for the channel, and our patched build r10 for the permittivity. Stacks and cells of the glass are tested by their structures, with limits of our own, and those that fail are left out of the means. A stack fails if its film flew apart in the melt, if its film is polarised, if it holds a molecule of N₂, or if it partly crystallised. A cell of the glass fails for either of the last two reasons, and also counts as partly crystallised if neighbouring cations' bond-order vectors q₆ overlap by over 0.5 on average. One with a bond between two anions is also run in r²SCAN on 2×2×2 k-points, and fails unless it has a gap of at least 0.5 eV there. Any that fail several tests are counted under only one. The method's own check against measurements was made without these tests. A film counts as polarised if its ions' formal charges, such as −2 for O, add up to a dipole of over 15 e Å, or if its potential varies by over 1 eV with depth. That potential is r²SCAN's at the atoms, less the bulk glass's, averaged over each of six layers 3 Å deep, and without the part that the two surfaces share in the median of this design's films. PET-MAD gives forces in two ways, as the gradient of its energy and by a quicker direct prediction, which needn't agree with it. The glass alone was quenched with the gradient. The stacks, and the glasses in the method's own check against measurements, were quenched with the direct forces. The optical permittivity is from r²SCAN in VASP.", "check_against_measurements": {"summary": "This method failed its check, against 20 barriers for holes by photoemission on MoS₂ and WS₂ of one or more layers. A change of insulator was 1.31 eV off (root mean square), where 0.5 was allowed and predicting no change gives 1.28. The values were 1.0 eV off, and the worst, one each of TiO₂ and ZnO, 2.5 eV. Three changes of channel on silica were 0.95 eV off, against 0.57. Six conduction edges by internal photoemission were from 0.4 eV too low to 1.4 eV too high. These figures are from before hydrogen was tethered to the anions in the melt. The channel's gap, which the barrier for electrons subtracts, is unchecked, as are the density, the permittivity and the bonds.", "properties": {}}, "caveats": ["A stack has a gap if r²SCAN gives it over 0.3 eV at its one k-point. The others are averaged in, and the mean is unsound if they are the majority.", "By our own rule, a cell is partly crystallised if its cations' strongest Bragg peak is over half a perfect crystal's. Glassy ones have 0.15 to 0.4 of it, and some lie between.", "The hybrid's gaps of these glasses can miss those of real films by about 2 eV either way. Silica's is 9.9 eV against a measured 8.9 (Afanas'ev and Stesmans, 2000).", "The quick quench leaves defects in some films, such as molecules of water, or silicon with under four anions."], "caution": "Some of these results are doubtful; see the notes after them.", "against_photoemission": "This very pair wasn't compared. In the check's Al₂O₃ on monolayer WS₂, the barrier for holes is 0.32 eV above one group's measured value. This design may miss by another amount.", "percent_of_stacks_with_a_gap": 100.0, "channel_gap_ev": 2.09, "values": {"electron_barrier_ev": 1.794, "hole_barrier_ev": 3.113, "insulator_gap_ev": 6.997, "density_g_cm3": 3.883, "optical_permittivity": 2.891}, "standard_errors_of_sampling": {"electron_barrier_ev": 0.081, "hole_barrier_ev": 0.1, "insulator_gap_ev": 0.044, "density_g_cm3": 0.053, "optical_permittivity": 0.033}, "standard_deviation_between_stacks_ev": 0.253, "with_the_glass_edges_from": {"r2scan": {"electron_barrier_ev": 1.061, "hole_barrier_ev": 1.41}, "hse06": {"electron_barrier_ev": 1.282, "hole_barrier_ev": 2.253}, "dielectric_dependent_pbe0_at_rest": {"electron_barrier_ev": 1.918, "hole_barrier_ev": 3.298}}, "tests_of_the_structures": {"stacks": {"calculated": 16, "passed": 12, "polarised": 4}, "cells_of_the_glass": {"calculated": 6, "passed": 6}}, "estimate_for_four_sheets": {"how": "No such stack was calculated. Four free sheets' edges are placed by the potentials at their outermost sheet's atoms, in the monolayer's line-up. They are from a 6×6 k-mesh, which can widen the gap by about 0.1 eV.", "electron_barrier_ev": 1.829, "hole_barrier_ev": 3.494, "channel_gap_ev": 1.674}, "definitions": "The barrier for holes is the channel's valence edge less the insulator's, and that for electrons is the insulator's conduction edge less the channel's. By our own rule, the glass's valence edge passes over one filled level for every 20 anions, which in oxides usually puts it 0.2 to 0.7 eV under the highest, and with nitrogen can put it further. Its conduction edge passes over up to as many empty levels that are spread over fewer than ten atoms.", "notes_on_the_results": {"caveats": ["The barriers rest on the dipoles of the film's faces, which the potential and the assumed amount of hydrogen set, and the standard errors leave that out. The potential feels no long-range field, and nothing keeps a film unpolarised. So a stack's barriers are for the film's middle, between faces whose own can differ by up to 1 eV in the stacks that count. An insulator that is grown on a sheet may meet it quite differently, and its screening of the sheet's gap isn't included."]}, "run_times": ["r²SCAN and HSE06 on the channel in our DFT code, 2 runs (3 to 12 atoms): 22 to 28 s each on 16 vCPUs (AMD EPYC, Intel Xeon).", "melt and quench of the film with PET-MAD, 16 runs (142 atoms): 1,057 to 2,315 s each on 4 vCPUs (AMD EPYC, Intel Xeon).", "relaxation of the sheet on the film with PET-MAD and D3, 16 runs (178 atoms): 296 to 749 s each on 4 vCPUs (AMD EPYC, Intel Xeon).", "r²SCAN+rVV10 relaxation of the stack in our DFT code, 16 runs (178 atoms): 71 to 181 s each on 16 vCPUs (AMD EPYC, Intel Xeon).", "melt, quench and vibrations of the glass with PET-MAD, on its energy's gradient, 6 runs (120 atoms): 5,559 to 5,728 s each on 4 vCPUs (AMD EPYC).", "r²SCAN relaxation of the glass in our DFT code, 6 runs (120 atoms): 136 to 316 s each on 16 vCPUs (AMD EPYC, Intel Xeon).", "levels of the glass in our DFT code, once with HSE06 and twice with dielectric-dependent PBE0, 6 runs (120 atoms): 265 to 451 s each on 16 vCPUs (AMD EPYC, Intel Xeon)."]}